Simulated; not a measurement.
{"formula": "Ga2Sn3", "space_group": "R-3c", "property": "plasma frequency and Fermi velocity", "method": {"name": "r²SCAN", "program": "The DFT code and BoltzTraP2 26.3.1", "known_error": "In our tests on 28 metals, its plasma frequencies missed the measured ones by 13% in the median and were mostly too high, most of all in the magnets Fe and FeSn, at 1.7 and 2.6 times the measured."}, "notes": ["BoltzTraP2 interpolated the bands from 1638 irreducible k-points. The sums over the Fermi surface are at 300 K, without spin–orbit coupling. The plasma frequency is Drude's, unscreened. All electrons are taken to have one mean free path λ, which isn't calculated. Correlations that make electrons heavier are left out.", "The remaining notes are on the crystal's structure and ground state.", "r²SCAN puts grey tin, the reference for Sn, about 0.1 eV per atom too far below white tin, the metal (against the real difference in Mehl et al., arXiv:2010.07168). So a metal's formation energy can be about 0.1 eV too high for each Sn atom, as our fit to measured intermetallics also finds, with a wide scatter. That changes its energy above the hull only where elemental Sn is a competing phase."], "structure": {"cell": {"a": 7.505, "c": 15.206}, "sites": [["Ga", "12c", 0, 0, 0.0907], ["Sn", "18e", 0.2571, 0, 0.25]], "relaxed_in": "r²SCAN", "starting_structure": "a calculated one from the Alexandria database"}, "values": {"plasma_frequency_eV": 6.36, "rms_fermi_velocity_1e5_m_per_s": 8.92, "resistivity_times_mean_free_path_1e-16_ohm_m2": 11.7, "lowest_plasma_frequency_eV": 6.18, "highest_plasma_frequency_eV": 6.71, "resistivity_times_mean_free_path_along_best_axis_1e-16_ohm_m2": 11.0, "resistivity_times_mean_free_path_along_worst_axis_1e-16_ohm_m2": 12.1}, "ground_state": {"method": "r²SCAN", "program": "dft", "energy_above_hull_meV_per_atom": 215, "magnetic_order": "none"}, "notes_on_the_results": {"notes": ["The plasma frequency is 6.18 eV in the ab plane and 6.71 along c, with a root mean square of 6.36. On their own k-mesh, these sums have 0.48 states per eV and atom at the Fermi level.", "The resistivity times λ is 12.1 × 10⁻¹⁶ Ω m² in the ab plane and 11.0 along c, with a harmonic mean of 11.7."]}, "run_times": {"this_property": ["r²SCAN single point with band energies (10 atoms, 243 k-points, bands at 44 k-points): 9 s on 4 vCPUs (AMD EPYC).", "r²SCAN single point with band energies, 8 runs (10 atoms, 243 k-points): from 7 s (bands at 231 k-points) to 48 s (bands at 1,638 k-points) on 16 vCPUs, summing to 2.8 min.", "BoltzTraP2, band interpolation and Boltzmann transport, 5 runs (10 atoms): from 8 s (7 bands, 44 irreducible k-points) to 30 s (8 bands, 1,638 irreducible k-points) on 4 vCPUs (AMD EPYC), summing to 97 s.", "Together these used 51 vCPU-minutes."]}}